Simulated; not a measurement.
{"formula": "BaF2", "space_group": "Fm-3m", "property": "a first look at the phonon spectrum and its stability", "method": {"name": "harmonic phonons in a learned potential, starting from the crystal as relaxed in r²SCAN", "program": "the learned potential PET-MAD", "settings": {"potential": "PET-MAD"}, "run_in": "PET-MAD", "by_quantity": ["standard entropy: PET-MAD, harmonic, on a structure that the potential relaxed and DFT didn't, at 298 K", "heat capacity: PET-MAD, harmonic, at constant volume, on a structure that the potential relaxed and DFT didn't, at 298 K", "highest phonon at Γ without LO–TO splitting: PET-MAD, harmonic, on a structure that the potential relaxed and DFT didn't"], "in_general": "The potential, and not DFT, relaxes the crystal. Force constants come from moving each atom in a supercell. A potential has no electric fields or spins, so the LO–TO splitting is missing. In PET-MAD, 14 of 217 non-magnetic crystals known at room temperature have imaginary modes, and nine in ten of the stable ones' entropies lie within 8% of measured ones (CRC Handbook; Robie and Hemingway, 1995). The potential gives the forces, and no DFT is run. Our own scripts relax the crystal, and find the force constants and frequencies at the calculated wavevectors. phonopy interpolates, and the scripts sum over its modes."}, "notes": ["Harmonic phonons in the learned potential PET-MAD, which learned r²SCAN, from moving each atom in a supercell at least 17 Å across. The potential itself relaxed the crystal, to 19.78 Å³ per atom, and every value here is for that structure, which DFT didn't relax. The potential has no electric fields, so a polar insulator's LO–TO splitting is missing, and the top of its spectrum may be too low.", "Dispersion: every mode's frequency in cm⁻¹ along three lines from Γ, in the reciprocal axes of the conventional cell, up to the wave that doubles the primitive cell. A point with * is interpolated."], "values": {"has_no_imaginary_phonon_by_a_learned_potential": true, "lowest_optical_phonon_at_Γ_(negative_if_imaginary)_by_a_learned_potential_in_cm⁻¹": 192, "highest_phonon_at_Γ_without_the_LO_shift_by_a_learned_potential_in_cm⁻¹": 240, "lowest_phonon_among_the_waves_that_double_the_cell_(negative_if_imaginary)_by_a_learned_potential_in_cm⁻¹": 69, "most_imaginary_phonon_(negative_or_0_if_there_is_none)_by_a_learned_potential_in_cm⁻¹": 0, "top_of_the_phonon_spectrum_by_a_learned_potential_in_cm⁻¹": 333, "mean_phonon_frequency_by_a_learned_potential_in_cm⁻¹": 183, "ratio_of_the_lowest_phonon_gap's_upper_edge_to_its_lower_(1_if_there_is_no_gap)_by_a_learned_potential": 1, "zero-point_energy_by_a_learned_potential_in_meV_per_atom": 34.0, "vibrational_entropy_at_298_K_by_a_learned_potential_in_J/(K·mol_of_atoms)": 31.4, "harmonic_heat_capacity_at_298_K_by_a_learned_potential_in_J/(K·mol_of_atoms)": 23.2}, "structure": {"cell": {"a": 6.195}, "sites": [["Ba", "4a", 0, 0, 0], ["F", "8c", 0.25, 0.25, 0.25]], "relaxed_in": "r²SCAN", "starting_structure": "a measured one from the Crystallography Open Database"}, "notes_on_the_results": {"notes": ["Stability: no mode is imaginary at the wavevectors that were calculated, and the interpolation finds none between them, though it can miss a weak instability to a uniform strain.", "At Γ the optical modes are at 192 (×3) and 240 (×3) cm⁻¹. The whole spectrum's top is 333 cm⁻¹.", "On the zone's boundary, where a wave doubles the cell, the lowest mode at each point is 69 cm⁻¹ at L and 97 cm⁻¹ at X. The softest has 89% of its kinetic energy on Ba and 11% on F, and moves the atoms mostly across the wavevector. Ba moves furthest.", "The spectrum has no gap wider than 6 cm⁻¹.", "The mean frequency is 183 cm⁻¹. By element it is 111 for Ba and 219 for F. At 298 K the root-mean-square displacement along one axis is 0.089 Å for Ba and 0.112 Å for F.", "The zero-point energy is 34.0 meV per atom, and the vibrational free energy, with it, is −14 meV per atom at 298 K, −142 at 600 K and −370 at 1000 K. At 298 K the entropy is 31.4 and the heat capacity at constant volume 23.2 J/(K·mol of atoms), which is 93% of 3R. These leave out anharmonicity, thermal expansion and any part of the electrons or spins.", "Along (ζ, 0, 0), ζ = 0: 0 (×3), 192 (×3), 240 (×3); ζ = 1/4*: 33 (×2), 58, 195 (×2), 231, 240 (×2), 263; ζ = 1/2: 64 (×2), 110, 186 (×2), 207, 237 (×2), 328; ζ = 3/4*: 88 (×2), 147, 175 (×2), 176, 236 (×2), 328; ζ = 1: 97 (×2), 159, 160, 178 (×2), 235 (×2), 317.", "Along (ζ, ζ, 0), ζ = 0: as above; ζ = 1/4*: 39, 49, 82, 198, 198, 229, 234, 239, 298; ζ = 1/2: 72, 97, 129, 181, 206, 210, 213, 242, 305; ζ = 3/4*: 93, 118, 139, 166, 183, 194, 228, 237, 307; ζ = 1: 97 (×2), 159, 160, 178 (×2), 235 (×2), 317.", "Along (ζ, ζ, ζ), ζ = 0: as above; ζ = 1/8*: 26 (×2), 53, 194 (×2), 234, 237 (×2), 258; ζ = 1/4: 49 (×2), 100, 196 (×2), 230, 231 (×2), 322; ζ = 3/8*: 64 (×2), 133, 199 (×2), 225 (×2), 225, 319; ζ = 1/2: 69 (×2), 147, 206 (×2), 218 (×2), 229, 294."]}, "run_times": {"this_calculation": ["The learned potential PET-MAD, relaxation, and finite-displacement phonons in a supercell (192 atoms, 18 displacements): 36 s on 4 vCPUs (AMD EPYC).", "phonopy, phonon spectrum and thermal properties from given force constants (3 atoms): 2 s on 4 vCPUs (Intel Xeon).", "phonopy, phonon dispersion from given force constants (3 atoms): 3 s on 4 vCPUs (Intel Xeon).", "Together these used 2.7 vCPU-minutes."]}}